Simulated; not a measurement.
{"formula": "LiCeZrS4", "space_group": "Imma", "property": "magnetic ground state among collinear orders", "method": {"name": "r²SCAN", "program": "dft", "known_error": "On compounds of Ce, Yb and the actinides in our tests, it told rightly whether a magnet has a net moment or is an antiferromagnet in 29 of 41, and gave moments to 30 of 43 that have no magnetic order. Its competing phases and elements may have used any of our builds. Put on one zero, their energies agreed within 0.13 meV per atom in nine of ten, but about one magnetic run in fifty ended in another state."}, "notes": ["The moments are spins alone, and a site's is that within a sphere whose radius is about 0.4 of its atom's shortest bond.", "The polarisation is averaged over about 0.1 eV.", "r²SCAN leaves the 4f electron of trivalent Ce at the Fermi level, which can make an insulator a metal. A partly filled 4f shell has several states in r²SCAN, and a calculation can end in one that is up to 0.1 eV per atom above the lowest.", "r²SCAN can give a metal moments that are too large, or that the real one lacks, and can choose the wrong order.", "The moment on Ce is the spin alone, without the orbital moment, which opposes the spin and is usually larger."], "caution": "Some of these results are doubtful; see the notes after them.", "values": {"magnetic_order": "ferromagnetic", "kind_of_order_is_decided_in_this_method": false, "net_moment_μB_per_formula_unit": 0.98, "magnetisation_T": 0.066, "site_moments_μB": {"Ce": 0.94}, "list_of_orders": [{"order": "spins opposed in all of the Ce–Ce pairs at 4.11 Å and half at 6.77 Å", "energy_meV_per_magnetic_atom": -0.8}, {"order": "spins opposed in all of the Ce–Ce pairs at 4.11 Å and none at 6.77 Å", "energy_meV_per_magnetic_atom": -0.5}, {"order": "spins opposed in half of the Ce–Ce pairs at 4.11 Å and half at 6.77 Å", "energy_meV_per_magnetic_atom": -0.4}, {"order": "spins opposed in none of the Ce–Ce pairs at 4.11 Å and all at 6.77 Å", "energy_meV_per_magnetic_atom": 0.0}, {"order": "parallel spins", "energy_meV_per_magnetic_atom": 0}]}, "structure": {"cell": {"a": 7.547, "b": 8.215, "c": 11.237}, "sites": [["Li", "4e", 0, 0.25, 0.62], ["Ce", "4a", 0, 0, 0], ["Zr", "4c", 0.25, 0.25, 0.25], ["S", "8h", 0, 0.0312, 0.2518], ["S", "8i", 0.2522, 0.25, 0.0218]], "relaxed_in": "r²SCAN", "starting_structure": "a calculated one from the Alexandria database"}, "ground_state": {"method": "r²SCAN", "program": "dft", "energy_above_hull_meV_per_atom": 70}, "notes_on_the_results": {"notes": ["By their coarse meshes of k-points, the list's energies can be several meV off.", "The magnetic order is undecided, since the lowest states are too close to rank with confidence. One of them has opposed spins and no net moment, and the values are for another.", "This is the lowest state found from eight collinear starts. The list's distances and energies, per Ce, are from rougher runs with fewer k-points, on the structure relaxed from parallel spins. With the full k-points, and relaxed only where that promised a gain, the best other state lies within 0.1 meV per Ce of it. The list leaves out further states, from 0.0 up.", "It isn't a half-metal: the minority spin has a gap of 1.71 eV, but the Fermi level lies 0.15 eV above it."]}}